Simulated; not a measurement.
{"formula": "Na3SmBr6", "space_group": "R-3", "property": "point defect", "of": {"defect": "interstitial Na"}, "method": {"name": "HSE06 supercell at one k-point, with the atoms held where r²SCAN+rVV10 left them after a search in PBEsol, and corrected for its size", "program": "VASP 6.6.1, with our DFT code for the band gap and the permittivities, and pydefect 0.10.1 for the correction"}, "notes": ["Charges from +1 to −1 were calculated, in a supercell of 50 atoms whose images lie 10.8 Å apart. There, at one mean-value k-point, away from Γ, VASP relaxed six defect structures with PBEsol, and then, with r²SCAN+rVV10, the best at each charge that the defect held. A relaxation stops, often at its first step in the second functional, once it is predicted to gain under 4 meV more in the first or 8 meV in the second, and that gain is counted. One that runs out of steps may have up to 50 meV left. The size correction (after Kumagai and Oba) uses a static permittivity of 5.7 to 7.9 by axis.", "Only its likeliest places were calculated, so a lower one may have been missed. Only the nearest neighbours are listed, so longer bonds may be left out.", "The remaining notes are on the crystal's structure and ground state.", "Sm is calculated as trivalent, with its 4f electrons held in the core, so their moment and levels are left out. Its PAW file is pslibrary's, regenerated with an added f projector that was set by agreement with VASP.", "Sm's empty 4f level may really lie below the conduction band, and narrow the gap.", "The gap in r²SCAN+rVV10 is usually too narrow, unless a real 4f level lies inside it."], "caution": "Some of these results are doubtful; see the notes after them.", "values": {"host_band_gap_eV": 5.59, "stable_charges": [1, 0], "further_charges_may_be_stable": true, "transition_levels": [{"charges": "+1/0", "above_valence_band_eV": null, "below_conduction_band_eV": null}]}, "structure": {"cell": {"a": 7.297, "c": 20.157}, "sites": [["Na", "3a", 0, 0, 0], ["Na", "6c", 0, 0, 0.3116], ["Sm", "3b", 0, 0, 0.5], ["Br", "18f", 0.0137, 0.3646, 0.252]], "relaxed_in": "r²SCAN+rVV10", "starting_structure": "a calculated one from the Open Quantum Materials Database"}, "ground_state": {"method": "r²SCAN+rVV10", "program": "our DFT code", "energy_above_hull_meV_per_atom": 38, "magnetic_order_without_4f_moments": "none"}, "notes_on_the_results": {"notes": ["VASP then ran HSE06 on two of the defect's structures and on the perfect cell, with the atoms held. Those are the states that were stable in r²SCAN or might become so, and the hybrid hasn't tested any other charge. The valence-band top is the perfect cell's highest level, moved by r²SCAN's step from its k-point to the true top, and the gap of 5.6 eV is HSE06's by our DFT code. The 4f electrons of Sm are held in the core, so any band edge, level or trapping that they would bring is left out.", "As the Fermi level rises through the gap, the defect's charge goes from +1 to 0. (+1/0) isn't settled: at a charge of 0, the study in r²SCAN, with self-interaction taken out, traps its electron, and the hybrid binds it less than that study does, and by under 0.6 eV if at all, on a structure from that study. It isn't known whether the defect can turn negative.", "Counting from the valence-band top, the study from r²SCAN+rVV10's energies, in the same gap, has (+1/0) at 4.45 eV. That study's energy at a charge of 0 isn't plain r²SCAN's, whose self-interaction tends to spread a carrier. The trapped electron's energy is taken from its orbital, as calculated in the same structure without that carrier.", "At a charge of +1, it has 6 Br at 2.88 to 2.98 Å and 1 Na at 3.33 Å.", "With self-interaction taken out, the study in r²SCAN traps an electron 1.14 eV from the conduction-band bottom, at a charge of 0. Methods can differ by half an eV or more on such a carrier, even on one structure.", "These further numbers aren't settled. A state at a charge of 0 isn't counted, since a carrier is bound less than in r²SCAN with its self-interaction taken out. If it is counted, then by HSE06's own states, at +1 and 0, (+1/0) lies 0.49 eV below the conduction-band bottom.", "No starting structure put a second electron into the first one's distortion, so a state with two may lie lower than any here, which would deepen its level or add one.", "HSE06 often makes so wide a gap too narrow, by a few tenths of an eV or, in the widest, by over 2 eV, so levels may lie further from one edge or both than is given, and one just inside the true gap may be missed.", "The remaining notes are on the crystal's structure and ground state.", "Another structure of this formula, one built by analogy with a form of Na₃GdBr₆, in space group R3, lies 13 meV per atom below the crystal."], "on_the_method": {"known_error": "This sort of defect wasn't checked systematically, but donors' levels deeper than 0.1 eV were 0.3 eV from measured ones on average, and anion vacancies' 0.5 eV."}}, "run_times": {"this_property": ["Our DFT code, r²SCAN single point, 2 runs (10 atoms): 8 s (50 k-points) and 13 s (5×5×5 k-mesh) on 4 vCPUs (Intel Xeon).", "Our DFT code, r²SCAN single point with band energies, 4 runs (10 atoms): from 11 s (50 k-points, bands at 19 k-points) to 15 s (50 k-points, bands at 47 k-points) on 4 vCPUs (Intel Xeon), summing to 52 s.", "Our DFT code, HSE06 single point with band energies (10 atoms, 16 k-points, bands at 4 k-points): 45 s on 16 vCPUs (Intel Xeon).", "Our DFT code, r²SCAN DFPT Γ-point phonons, permittivity and Born charges with their ground state (10 atoms, 50 k-points, 72-point k-mesh for the field's response in a reduced basis, 256-point k-mesh for the sum of the electric susceptibility): 3.4 min on 16 vCPUs (Intel Xeon).", "pydefect, finite-size charge corrections, 12 runs: 2 to 3 s each on 4 vCPUs, summing to 32 s.", "Its runs, timed or not, include those on the perfect crystal, and the semilocal search for the defect's structures."]}}